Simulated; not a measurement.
{"material": "A free film of monoclinic (P2₁/c) Hf0.5Zr0.5O2 with (001) faces, 6 layers of cations thick, in a 2×1 cell, at its crystal's own lattice, bare, doped with 1 × (1 La for Hf and 1 interstitial H) in the cell", "series": ["A free film of Hf0.5Zr0.5O2, 6 layers of cations thick, with 4 in each, at its crystal's own lattice, doped with 1 × (1 La for Hf and 1 interstitial H) in the cell. What changes is the phase and its face.", "A free film of a compound in the phase monoclinic (P2₁/c) with (001) faces, 6 layers of cations thick, in a 2×1 cell, at its crystal's own lattice, bare, doped with 1 × (1 La for the host's cation and 1 interstitial H) in the cell. What changes is the compound.", "A free film of monoclinic (P2₁/c) Hf0.5Zr0.5O2 with (001) faces, 6 layers of cations thick, in a 2×1 cell, at its crystal's own lattice, bare, doped with 1 × (a dopant's neutral group) in the cell. What changes is the dopant."], "method": "Plane-wave PAW DFT in VASP 6.6.1, with static nuclei and a 600 eV cutoff, on a neutral periodic film of Zr12Hf11LaO48H with 14 Å of vacuum and a dipole correction. It was cut from the crystal's r²SCAN+rVV10 structure (indexed on a cell of 5.109, 5.208 and 5.269 Å at 90.0°, 99.2° and 90.0°), with a face of 10.217 × 5.208 Å at 90.0°. Hf and Zr fill alternate planes, which cross the film. Energies are on a 1×2 k-mesh that is shifted off Γ. Levels are on a 1×2 one with Γ, which can miss a band's edge, and so are HSE06's energies, as differences from r²SCAN+rVV10's. One-shot HSE06 is HSE06's energy and levels on r²SCAN+rVV10's orbitals, without self-consistency. There is no vibrational energy, substrate or electrode. The cell has 24 cation sites, 4 in each layer, so the dopants aren't dilute. At each depth the learned potential PET-MAD, with an electrostatic term of ours, searched their sites and surroundings, from the undoped film's r²SCAN+rVV10 structure. The dopants stay in the named layers of cations, or for an anion beside them, and anything that only balances their charge may lie about a layer further. The middle is only 2 layers under a face's, so it isn't the bulk. It is both central layers, which dopants may share, so the sign of the vacuum's step there can depend on which the search took. A dopant may also take a Zr's place, and that Zr then takes a nearby Hf's in its layer. r²SCAN+rVV10 relaxed the lowest few, with every atom free and steps from PET-MAD, and the other functionals' values are single points on the lowest that keeps the phase, or failing that the lowest. For the solution energy the undoped film takes up 1 cation of hexagonal La2O3 and 0.5 H2O and gives off 1 cation of monoclinic HfO2, with molecules as free ones at 0 K. By our own mark, a doped film keeps its phase if the bonds of the half of its cations that lie furthest from the dopants are, as vectors, within 0.16 Å of the undoped film's on average.", "known_errors": ["r²SCAN+rVV10's segregation energies, against 4 estimated from annealed surfaces (Y in ZrO2 and Al2O3, Ca in MgO and Mg in Al2O3): 143% off on average (our mark is 50%), and 3 are too large in size; 4 of 4 have the right sign. This missed our marks. Their trends across dopants, and the solution energies, are unchecked.", "The crystals' ionisation energies in HSE06, one-shot or self-consistent, against 9 from photoemission on oxides and GaN: 7% off on average (our mark is 10%), and 3 are too large in size; the changes between them are 71% off (mark 50%), and 24 of 27 go the right way. This missed our marks.", "A search with twice the effort, from another seed, found a lower form, by over 0.05 eV a cell, in 3 of 35 of the dopants' depths that keep their phase. The largest gain was 1.05 eV a cell, or 70% of their mean solution energy.", "In PBEsol, Quantum ESPRESSO's energies for each area differ from VASP's by 1.1% on average, in 82 of our bare films.", "On average over the 306 of our bare Hf0.5Zr0.5O2 films that had both, one-shot HSE06 differs from self-consistent HSE06 by 0.2% in the energy for each area, +0.05 eV (+0.6%) in the ionisation energy and +0.13 eV (+2.4%) in the gap.", "A dopant's own empty level may be further off. One-shot gaps are wider than self-consistent ones by 10% in TiO2, 32% in CeO2, and within 5% of them in our other compounds that had both.", "A doped film often has several nearly tied forms, and which is lowest can change the vacuum's step by 1 eV, or as much as its whole size."], "thickness_at_the_crystal's_density_nm": 1.56, "segregation_energy_eV_per_La": {"about": "The film's energy with the dopants there, over that with them in its middle.", "in the top layer": {"r²SCAN+rVV10": -2.7, "r²SCAN": -2.654, "PBEsol": -2.53, "LDA": -2.639, "one-shot HSE06": -2.643, "methods_agree_on_the_sign": "yes"}, "in the second layer": {"r²SCAN+rVV10": -1.058, "r²SCAN": -1.04, "PBEsol": -1.144, "LDA": -1.25, "one-shot HSE06": -1.151, "methods_agree_on_the_sign": "yes"}}, "about_the_edges": "Against the vacuum beside each face. The film's own edges are its last filled and first empty levels, wherever in the film they lie.", "the_undoped_film's_own_edges_eV": {"r²SCAN+rVV10": {"top": {"ionisation_energy": 7.33, "electron_affinity": 3.25}, "bottom": {"ionisation_energy": 7.81, "electron_affinity": 3.73}, "gap": 4.08}, "one-shot HSE06": {"top": {"ionisation_energy": 8.1, "electron_affinity": 2.8}, "bottom": {"ionisation_energy": 8.58, "electron_affinity": 3.28}, "gap": 5.3}}, "about_the_sites": "Coordinations are Hoppe's effective ones, with their weighted bond lengths, and charges are Bader's.", "with_the_dopants": {"in the top layer": {"search": "PET-MAD relaxed 579 starts, of which 0 left the phase, and r²SCAN+rVV10 relaxed 3. Of PET-MAD's starts, 7 came from the forms that like dopants or hosts take. The others ended +0.00 and +0.12 eV from this one.", "r²SCAN+rVV10_change_in_the_bonds_far_from_them_A": 0.03, "that_change_in_each_layer_from_the_top_A": [0.63, 0.2, 0.08, 0.04, 0.02, 0.02], "solution_energy_eV_per_La": {"r²SCAN+rVV10": -2.4, "r²SCAN": -2.233, "PBEsol": -2.206, "LDA": -2.607, "one-shot HSE06": -2.141, "methods_agree_on_the_sign": "yes"}, "change_from_the_undoped_film_in_the_top's_vacuum_over_the_bottom's_eV": {"PBEsol": -0.53, "LDA": -0.53}, "the_film's_own_edges_eV": {"r²SCAN+rVV10": {"top": {"ionisation_energy": 7.08, "electron_affinity": 2.74}, "bottom": {"ionisation_energy": 8.1, "electron_affinity": 3.76}, "gap": 4.34}, "one-shot HSE06": {"top": {"ionisation_energy": 7.83, "electron_affinity": 2.25}, "bottom": {"ionisation_energy": 8.85, "electron_affinity": 3.27}, "gap": 5.58}}, "r²SCAN+rVV10_sites": [{"what": "La", "depth_under_the_top_layer_A": -0.18, "coordination": 5.7, "bond_A": 2.447, "bader_charge_e": 2.22}, {"what": "H", "depth_under_the_top_layer_A": -1.42, "distances_to_those_before_A": [2.98]}]}, "in the second layer": {"search": "PET-MAD relaxed 631 starts, of which 1 left the phase, and r²SCAN+rVV10 relaxed 5. Of PET-MAD's starts, 11 came from the forms that like dopants or hosts take. The others ended +0.07, +0.90, +1.03 and +1.12 eV from this one.", "r²SCAN+rVV10_change_in_the_bonds_far_from_them_A": 0.05, "that_change_in_each_layer_from_the_top_A": [0.68, 0.36, 0.15, 0.07, 0.03, 0.03], "solution_energy_eV_per_La": {"r²SCAN+rVV10": -0.758, "r²SCAN": -0.619, "PBEsol": -0.82, "LDA": -1.218, "one-shot HSE06": -0.649, "methods_agree_on_the_sign": "yes"}, "change_from_the_undoped_film_in_the_top's_vacuum_over_the_bottom's_eV": {"r²SCAN": 0.34, "PBEsol": 0.28, "LDA": 0.3}, "the_film's_own_edges_eV": {"r²SCAN+rVV10": {"top": {"ionisation_energy": 7.98, "electron_affinity": 3.58}, "bottom": {"ionisation_energy": 8.12, "electron_affinity": 3.72}, "gap": 4.4}, "one-shot HSE06": {"top": {"ionisation_energy": 8.73, "electron_affinity": 3.09}, "bottom": {"ionisation_energy": 8.87, "electron_affinity": 3.24}, "gap": 5.64}}, "r²SCAN+rVV10_sites": [{"what": "La", "depth_under_the_top_layer_A": 2.56, "coordination": 6.7, "bond_A": 2.415, "bader_charge_e": 2.15}, {"what": "H", "depth_under_the_top_layer_A": 0.6, "distances_to_those_before_A": [3.07]}]}, "in the middle": {"search": "PET-MAD relaxed 633 starts, of which 21 left the phase, and r²SCAN+rVV10 relaxed 5. Of PET-MAD's starts, 10 came from the forms that like dopants or hosts take. The others ended +0.00, +0.04, +0.10 (out of the phase) and +0.19 eV from this one.", "r²SCAN+rVV10_change_in_the_bonds_far_from_them_A": 0.07, "that_change_in_each_layer_from_the_top_A": [0.04, 0.07, 0.14, 0.29, 0.28, 0.13], "solution_energy_eV_per_La": {"r²SCAN+rVV10": 0.299, "r²SCAN": 0.421, "PBEsol": 0.324, "LDA": 0.032, "one-shot HSE06": 0.502, "methods_agree_on_the_sign": "yes"}, "change_from_the_undoped_film_in_the_top's_vacuum_over_the_bottom's_eV": {"PBEsol": 0.22, "LDA": 0.22}, "the_film's_own_edges_eV": {"r²SCAN+rVV10": {"top": {"ionisation_energy": 7.35, "electron_affinity": 3.48}, "bottom": {"ionisation_energy": 7.6, "electron_affinity": 3.73}, "gap": 3.87}, "one-shot HSE06": {"top": {"ionisation_energy": 8.12, "electron_affinity": 3.0}, "bottom": {"ionisation_energy": 8.36, "electron_affinity": 3.25}, "gap": 5.11}}, "r²SCAN+rVV10_sites": [{"what": "La", "depth_under_the_top_layer_A": 8.06, "coordination": 6.9, "bond_A": 2.408, "bader_charge_e": 2.15}, {"what": "H", "depth_under_the_top_layer_A": 9.58, "distances_to_those_before_A": [2.77]}]}}, "r²SCAN+rVV10_structure_with_the_dopants_in_the_top_layer": {"cell_A": [[10.217, 0.0, 0.0], [0.0, 5.208, 0.0], [0.0, 0.0, 29.6]], "fractional_positions": {"H": "0.8284 0.3596 0.7642", "O": "0.8839 0.2127 0.7566; 0.2141 0.0721 0.7550; 0.6884 0.6361 0.7539; 0.5323 0.1073 0.7301; 0.4018 0.6130 0.7080; 0.9178 0.7147 0.7006; 0.7344 0.2356 0.6753; 0.2463 0.2427 0.6702; 0.1985 0.7664 0.6674; 0.6826 0.7460 0.6653; 0.9995 0.2894 0.6535; 0.5082 0.3393 0.6426; 0.4526 0.8492 0.6146; 0.9658 0.8054 0.6086; 0.7783 0.2648 0.5875; 0.2740 0.2600 0.5851; 0.7309 0.7512 0.5785; 0.2296 0.7458 0.5782; 0.0426 0.1939 0.5607; 0.5521 0.1724 0.5570; 0.5014 0.6733 0.5223; 0.0061 0.6886 0.5185; 0.8183 0.2437 0.4991; 0.3177 0.2416 0.4985; 0.2729 0.7547 0.4906; 0.7734 0.7553 0.4891; 0.0856 0.3035 0.4713; 0.5892 0.3141 0.4707; 0.5549 0.8061 0.4297; 0.0517 0.8009 0.4274; 0.3596 0.2516 0.4114; 0.8589 0.2566 0.4111; 0.3167 0.7411 0.4033; 0.8174 0.7516 0.3990; 0.1234 0.2019 0.3835; 0.6231 0.2220 0.3824; 0.1231 0.7349 0.3335; 0.6193 0.7754 0.3313; 0.8920 0.2565 0.3261; 0.3769 0.1805 0.3241; 0.3794 0.6905 0.3196; 0.8752 0.7618 0.3090; 0.1627 0.2866 0.2920; 0.6563 0.3335 0.2904; 0.1050 0.7873 0.2439; 0.3929 0.8418 0.2393; 0.6729 0.8306 0.2384; 0.9030 0.2826 0.2358", "Zr": "0.7737 0.9287 0.7229; 0.3437 0.9911 0.7123; 0.8490 0.5355 0.6369; 0.3368 0.5398 0.6328; 0.3842 0.9625 0.5465; 0.8852 0.9577 0.5461; 0.4276 0.5405 0.4579; 0.9273 0.5397 0.4563; 0.4704 0.9550 0.3692; 0.9742 0.9579 0.3666; 0.0112 0.5141 0.2743; 0.5363 0.6484 0.2703", "La": "0.0910 0.4272 0.7223", "Hf": "0.5811 0.4547 0.7070; 0.1249 0.0405 0.6213; 0.6268 0.0470 0.6199; 0.6691 0.4592 0.5324; 0.1654 0.4566 0.5315; 0.2089 0.0380 0.4434; 0.7108 0.0502 0.4431; 0.2561 0.4423 0.3548; 0.7438 0.4772 0.3533; 0.2504 0.9318 0.2811; 0.7879 0.0675 0.2713"}}, "run_times": ["a crystal's r²SCAN+rVV10 relaxation in VASP, with steps from PET-MAD, 7 runs (12 to 24 atoms): 246 to 776 s each on 16 vCPUs (AMD EPYC, Intel Xeon).", "a search of the faces with the learned potential PET-MAD, 4 runs (36 to 72 atoms): 219 to 600 s each on 16 vCPUs (AMD EPYC, Intel Xeon).", "a film's r²SCAN+rVV10 relaxation in VASP, with steps from PET-MAD, 17 runs (36 to 73 atoms): 715 to 4,212 s each on 16 vCPUs (AMD EPYC, Intel Xeon).", "a search of the dopants' sites with the learned potential PET-MAD, 12 runs (73 atoms): 207 to 750 s each on 32 vCPUs (AMD EPYC, Intel Xeon).", "a search of the dopants' sites with the learned potential PET-MAD, 9 runs (73 atoms): 22 to 184 s each on 8 vCPUs (AMD EPYC, Intel Xeon).", "a film's single points in VASP, in r²SCAN+rVV10, r²SCAN, PBEsol and the LDA, with Bader's charges by critic2, 4 runs (72 to 73 atoms): 2,049 to 4,308 s each on 16 vCPUs (AMD EPYC, Intel Xeon).", "a film's one-shot HSE06 single point in VASP, after one in r²SCAN+rVV10, 4 runs (72 to 73 atoms): 1,168 to 1,495 s each on 16 vCPUs (AMD EPYC, Intel Xeon).", "a crystal's single points in VASP, in r²SCAN+rVV10, r²SCAN, PBEsol and the LDA, with Bader's charges by critic2, 2 runs (5 to 24 atoms): 186 to 379 s each on 8 vCPUs (AMD EPYC).", "a crystal's one-shot HSE06 single point in VASP, after one in r²SCAN+rVV10 (24 atoms): 148 s on 16 vCPUs (AMD EPYC).", "a crystal's r²SCAN+rVV10 relaxation in VASP, with steps from PET-MAD (5 atoms): 461 s on 8 vCPUs (AMD EPYC).", "a crystal's one-shot HSE06 single point in VASP, after one in r²SCAN+rVV10, 2 runs (5 to 12 atoms): 135 to 155 s each on 8 vCPUs (AMD EPYC).", "a crystal's single points in VASP, in r²SCAN+rVV10, r²SCAN, PBEsol and the LDA, with Bader's charges by critic2 (12 atoms): 176 s on 16 vCPUs (AMD EPYC).", "a molecule's r²SCAN+rVV10 relaxation in VASP, and its single points in the other functionals (3 atoms): 457 s on 16 vCPUs (AMD EPYC)."]}